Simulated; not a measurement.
{"formula": "Ba2Pb2YCu3O8", "space_group": "P222_1", "property": "magnetic ground state among collinear orders", "method": {"name": "r²SCAN+U (U = 3 eV on Cu)", "program": "dft", "known_error": "It can choose the wrong order, or give one to a crystal that really has none, and on three antiferromagnets of divalent Cu in our tests, r²SCAN with a U made the strongest coupling 1.3 to 1.9 times the measured one. Its competing phases and elements may have used any of our builds. Put on one zero, their energies agreed within 0.13 meV per atom in nine of ten, but about one magnetic run in fifty ended in another state."}, "notes": ["The moments are spins alone, and a site's is that within a sphere whose radius is about 0.4 of its atom's shortest bond.", "A label such as Cu2 counts that element's sites, in the structure's order.", "The values with spin–orbit coupling rest on a further run, with no atom moved and the spins started along c. All the others leave it out.", "In our tests on ten oxides and oxychlorides of divalent Cu, the gap in r²SCAN with a U missed measured ones by 0.4 eV on average, and was from 1.0 too narrow to 0.4 too wide.", "Where Cu is beyond divalent, the gap and the moments can be false: r²SCAN with a U gave both to LaCuO₃, whose films are paramagnetic metals (Wang et al., arXiv:2504.07369, 2025)."], "caution": "Some of these results are doubtful; see the notes after them.", "structure": {"cell": {"a": 5.448, "b": 16.372, "c": 5.5}, "sites": [["Ba", "4e", 0.2508, 0.2219, 0.0006], ["Pb", "4e", 0.2369, 0.3885, 0.4862], ["Y", "2a", 0.25, 0, 0], ["Cu", "2b", 0.233, 0.5, 0], ["Cu", "4e", 0.2499, 0.0997, 0.5001], ["O", "2c", 0, 0.0872, 0.25], ["O", "2c", 0, 0.9131, 0.25], ["O", "2d", 0.5, 0.0873, 0.25], ["O", "2d", 0.5, 0.9132, 0.25], ["O", "4e", 0.2168, 0.3889, 0.0672], ["O", "4e", 0.2484, 0.2555, 0.5023]], "relaxed_in": "r²SCAN+U (U = 3 eV on Cu)", "starting_structure": "a calculated one from the Materials Project"}, "values": {"magnetic_order": "antiferromagnetic", "kind_of_order_is_decided_in_this_method": true, "net_moment_μB_per_formula_unit": 0.0, "site_moments_μB": {"Cu2": [0.59, -0.59]}, "with_spin_orbit": {"sizes_of_spin_moments_μB": {"Cu": {"from": 0.0, "to": 0.58}}}, "without_it_on_the_same_k_points": {"sizes_of_spin_moments_μB": {"Cu": {"from": 0.0, "to": 0.58}}}, "list_of_orders": [{"order": "the ground state's order (spins opposed in all of the Cu2–Cu2 pairs at 3.26 Å, all at 3.87 Å and none at 5.50 Å)", "energy_meV_per_magnetic_atom": -172}, {"order": "spins opposed in none of the Cu2–Cu2 pairs at 3.26 Å, all at 3.87 Å and none at 5.50 Å", "energy_meV_per_magnetic_atom": -167}, {"order": "spins opposed in all of the Cu2–Cu2 pairs at 3.26 Å, half at 3.87 Å and none at 5.50 Å", "energy_meV_per_magnetic_atom": -109}, {"order": "spins opposed in none of the Cu2–Cu2 pairs at 3.26 Å, half at 3.87 Å and none at 5.50 Å", "energy_meV_per_magnetic_atom": -106}, {"order": "parallel spins (0.4 μB on Cu)", "energy_meV_per_magnetic_atom": 0}]}, "ground_state": {"method": "r²SCAN+U", "program": "dft", "energy_above_hull_meV_per_atom": 0}, "notes_on_the_results": {"notes": ["By their coarse meshes of k-points, the list's energies can be several meV off.", "Spins are opposed in all of the Cu2–Cu2 pairs at 3.26 Å and in all at 3.87 Å. The spins form alternating (120) layers, 2.3 Å apart. The pairs that O bridges at over 140° are Cu–O–Cu at 3.87 Å (168°), all opposed.", "This is the lowest state found from 12 collinear starts. The list's distances and energies, per magnetic atom, are from rougher runs with fewer k-points, on the structure relaxed from parallel spins. With the full k-points, and relaxed only where that promised a gain, this state lies 170 meV per magnetic atom below parallel spins. Relaxing this order promised next to no gain, so its structure is the one to which the parallel start relaxed. The list leaves out further states, from −85 up. In the list, the state at 0 is a metal. The atoms that count as magnetic here are 2/3 of the Cu.", "The electrons with a U may settle in several states, and this is the lowest that a search found in this cell."]}}